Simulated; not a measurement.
{"defect": "Si in place of Al", "place": "0.3 Å into the amorphous InGaZnO₄ from interface 1, amorphous InGaZnO₄ under amorphous Al₂O₃", "stack": "amorphous Al₂O₃ on amorphous InGaZnO₄", "series": ["Si on the Al site of amorphous Al₂O₃ in a stack of amorphous Al₂O₃ on amorphous InGaZnO₄, by its depth at interface 1, amorphous InGaZnO₄ under amorphous Al₂O₃"], "model": "The clean cell has 270 atoms and is 11.0 × 11.0 Å in the plane. It repeats 14 Å of amorphous InGaZnO₄ and 11 Å of amorphous Al₂O₃, with no vacuum. The periodic stack has 14 Å of amorphous InGaZnO₄ and 11 Å of amorphous Al₂O₃, with two abrupt interfaces and no hydrogen. Both glasses were melted and quenched together, with walls to keep their cations from mixing, on the learned potential NEP89, and then annealed on the learned potential PET-MAD, while a restraint kept the layers from polarising along the normal. This one was chosen from 8 that r²SCAN relaxed, by their energies, gaps, built-in fields and odd coordinations. r²SCAN aged it by keeping whichever of 630 local disturbances lowered it, and relaxed its atoms and its period at a fixed area. The disorder of so small a cell leaves a built-in field of about 0.4 V/nm in the amorphous InGaZnO₄, in r²SCAN. It is one model of many possible local structures.", "method": "Plane-wave PAW DFT in our DFT code, with waves that fade out about a cutoff of 510 eV and end at 561, the one k-point (¼, ¼, ¼) and 0.01 eV of Gaussian smearing. The meta-GGA r²SCAN and the screened hybrid HSE06 each relaxed all the atoms, at a fixed lattice. The learned potential PET-MAD, which knows no charge, relaxed 48 starts near this site and proposed 14 forms. Rough neutral single points, and then the relaxed states' orbitals, suggested which charges could be stable with the Fermi level between about 0.0 and 4.2 eV on HSE06's scale below. No charge past ±4 was tried, nor past ±2 in a cell that differs from the clean one only by an O atom or an added H. r²SCAN relaxed the likeliest forms, and some that were built by rule, with the charge +1 or 0. In each charge that it held, it also relaxed any new form among the lowest two that another learned potential found from those forms and 32 or more distortions. That search had two rounds, whose starts and forms are counted together, repeats included. The second had more and other distortions, and handed up to twice as many forms to r²SCAN. HSE06 relaxed the lowest of them and further starts, with the charge +1 or 0. Each charge's lowest state was then solved again, in every functional, with a free spin and a search for lower electronic states. A charge counts only if it stays at the defect. Its periodic images are removed by this study's own solution of Komsa and Pasquarello's model, with a Gaussian charge and a fitted dipole between layers of calculated permittivity, lined up at the far atoms. As a check, HSE06 relaxed each state again in a cell of twice the area, without that search. A layer's band edges are calculated apart, in the same functional on a k-mesh, and lined up by the potential at its inner atoms. They are the bulk material's, and lack a thin layer's confinement, though a monolayer's are those of the lone sheet. A crystal's have r²SCAN's shift from spin–orbit coupling, which nothing else has, and a glass's lie in the tails of its bands. No energy has vibrations or temperature.", "known_errors": "Against 10 measured levels of dangling bonds at Si and SiC under SiO₂, HSE06 was 0.58 eV off on average (28% of the gap). That failed our check, as it did no better between like cases than predicting no change. On Si its +1/0 levels were on average 0.31 eV too low (28%), and its 0/−1 levels 0.13 eV too high (12%). On SiC those of a C adatom over a second-layer C, which may not be the measured centre, were 2.01 eV too high (62%). Against 46 measured levels of main-group defects in bulk crystals, placed in the middle of such stacks' channels, HSE06 gave a value for 43, and was 0.13 eV off on average (7% of the gap). That missed our marks, but beat predicting no change between like cases. Against 24 measured levels of transition metals placed likewise, HSE06 was 0.18 eV off on average (13% of the gap). That passed our check. Against 9 measured levels in insulators, which are less surely assigned, HSE06 gave a value for 7, and was 0.54 eV off on average (8% of the insulator's calculated gap), mostly too low. That missed our marks, but beat predicting no change between like cases. Against 36 measured valence offsets at insulators, HSE06 was 0.73 eV off on average (36% of their size), mostly too low. That missed our marks, but beat predicting no change between like cases. HSE06's isotropic hyperfine couplings were a median of 22% from 9 measured ones. That missed our marks, but beat predicting no change between like cases. This stack's HSE06 barrier for holes from amorphous InGaZnO₄ into amorphous Al₂O₃, as a mean over its interfaces, is 1.21 eV (127%) under one laboratory's measurement, and has the opposite sign, so which side's band edge is the higher is probably wrong here. A 4×4 k-mesh moved r²SCAN's formation energies of seven defects by up to 0.03 eV (about 1%) in a stack on Si that is 12 Å wide, and a Si vacancy's by 0.18 eV (about 5%) in one of 11 Å. The search for forms had one round unless the method says two, and it can miss a lower one, above all in a glass. After one round, a harder search put some charge over 0.1 eV lower in r²SCAN in 18 of 70 random defects, by 0.55 eV on average (19% of those formation energies) and up to 1.3. After two, a third round did so in 8 of 50 others, by 0.47 eV on average (23% of those formation energies) and up to 1.0. A state with fewer than two unpaired electrons had our DFT code's light search for lower electronic states, and its standard one lowered none of 180 such states. In 139 defects, VASP's r²SCAN levels on the same structures differed by 0.02 eV on average (0.8% of the first layer's HSE06 gap).", "notes": ["None of the other charges that were tried gave HSE06 a deep level in that range. This cell can't show a shallow level.", "In HSE06 the valence band of amorphous Al₂O₃ reaches into the gap of amorphous InGaZnO₄, to 0.39 eV, so a level or a Fermi level under that lies in that band."], "conventions": "Edges, levels and orbitals count from each functional's own valence edge of amorphous InGaZnO₄, where that layer comes nearest to the defect. A formation energy has the Fermi level there, and exchanges atoms with Si and fcc Al. A solid element has its r²SCAN structure, a dense k-mesh, and no spin unless it's Cr, Mn, Fe, Co or Ni. A hybrid's energy for a metal is a doubtful zero, as the program often warned there of an unstable state, and its search lowered Co and Ni by 0.1 to 0.3 eV an atom. Atoms keep their numbers in the clean stack. The near atoms' places count from the defect's centre, with z across the layers. Each is at its periodic image nearest that, so a bond may cross the cell's edge. An IAO charge is an atom's charge in our DFT code's intrinsic atomic orbitals.", "the_site_in_the_clean_stack_in_HSE06": {"atoms": [{"atom": "Al149", "bonds_angstrom": ["O 1.748", "O 1.766", "O 1.807", "O 1.815", "O 2.184"], "iao_charge": 1.29}]}, "band_edges_eV": {"HSE06": {"amorphous InGaZnO₄": {"valence": 0.0, "conduction": 2.62}, "amorphous Al₂O₃": {"valence": 0.39, "conduction": 5.83}}, "HISS": {"amorphous InGaZnO₄": {"valence": 0.0, "conduction": 3.55}, "amorphous Al₂O₃": {"valence": 0.32, "conduction": 6.83}}, "TASK": {"amorphous InGaZnO₄": {"valence": 0.0, "conduction": 2.47}, "amorphous Al₂O₃": {"valence": 0.29, "conduction": 6.41}}, "r²SCAN": {"amorphous InGaZnO₄": {"valence": 0.0, "conduction": 1.51}, "amorphous Al₂O₃": {"valence": 0.36, "conduction": 4.73}}}, "lowest held charges as the Fermi level rises through the gap of amorphous InGaZnO₄": {"HSE06": ["+1"], "HISS": ["+1"], "TASK": ["+1"], "r²SCAN": ["+1"]}, "charge_states": [{"charge": "+1", "formation_energy_eV": {"HSE06": -2.84, "HISS": -3.38, "r²SCAN": -1.82}, "in_HSE06": {"net_spin_moment_mu_B": 0, "atoms": [{"atom": "Si271", "bonds_angstrom": {"O105": 1.617, "O130": 1.63, "O204": 1.647, "O134": 1.648}, "bond_angles_degrees": [95.3, 104.0, 110.2, 113.6, 116.2, 116.6], "iao_charge": 1.76}], "new_bonds_angstrom": {"O82–Al176": 2.11, "O105–Si271": 1.62, "O130–Si271": 1.63, "O134–Si271": 1.65, "O204–Si271": 1.65}, "largest_move_of_a_host_atom_angstrom": {"within 5 Å": 0.32, "beyond": 0.15}, "included_correction_for_periodic_images_eV": 0.08, "near_atoms_angstrom": {"Si271": [0.0, 0.0, 0.0], "O105": [0.66, 1.47, -0.05], "O130": [-0.14, -0.15, -1.62], "O204": [0.99, -1.24, 0.43], "O134": [-1.4, -0.07, 0.86], "O82": [0.71, 0.26, 2.58], "Ga8": [0.97, -2.72, -0.74], "In40": [1.3, 1.39, -2.31], "Al172": [1.38, -1.46, 2.27], "Al171": [-1.12, -0.44, 2.83], "O117": [-0.84, -2.78, -1.02], "In31": [-1.84, -1.17, -2.19], "Al169": [0.64, 2.93, 0.88], "O246": [2.83, 0.27, -1.37], "O229": [-0.47, -2.1, 2.44], "Al179": [-3.27, 0.08, 0.15], "O112": [-2.91, 0.5, -1.51]}}, "change of HSE06's formation energy in a cell of twice the area, eV": 0.0, "higher_forms_without_the_electronic_search": {"r²SCAN": [{"eV_higher": 0.95, "net_spin_moment_mu_B": 0, "new_bonds_angstrom": {"Ga18–O129": 2.12, "In25–O134": 2.25, "Zn60–O126": 2.14, "O82–Al176": 2.0, "O105–Al153": 2.07, "O105–Si271": 1.59, "O130–Si271": 1.63, "O204–Si271": 1.61, "O246–Si271": 1.67}, "broken_bonds_angstrom": {"In40–O105": 3.41, "In40–O246": 2.6, "Zn60–O129": 2.98}}]}}], "to_add_to_HSE06's_formation_energies_eV": {"with Al from amorphous Al₂O₃ that is in equilibrium with the element O": -7.49}, "charges_tried_and_not_held": {"HSE06": {"0": "an electron lay in the stack's own empty states, wholly or in part"}, "r²SCAN": {"0": "an electron lay in the stack's own empty states, wholly or in part"}}, "agreement_of_the_functionals": {"formation_energies_of_one_sign": "1 of 1"}, "run_times": ["r²SCAN relaxation in our DFT code (270 atoms): 71 s on 16 vCPUs (AMD EPYC).", "search of the defect's forms with the learned potential PET-MAD, 2 runs (270 atoms): 414 to 479 s each on 16 vCPUs (AMD EPYC).", "r²SCAN single point with a search for lower states in our DFT code (270 atoms): 135 s on 16 vCPUs (AMD EPYC).", "r²SCAN rough single points on the proposed forms in our DFT code, 2 runs (270 atoms): 119 to 166 s each on 16 vCPUs (AMD EPYC 9755).", "r²SCAN relaxation in our DFT code, 8 runs (270 atoms): 13 to 24 s each on one H100.", "relaxations with a learned potential, and not DFT, 2 runs (270 atoms): 11 to 16 s each on one shared H100.", "r²SCAN single point with a search for lower states in our DFT code (270 atoms): 17 s on one H100.", "HSE06 relaxation in our DFT code (270 atoms): 19 s on one H200.", "HSE06 single point with a search for lower states in our DFT code (270 atoms): 35 s on one H200.", "HSE06 relaxation in our DFT code, 3 runs (270 to 540 atoms): 24 to 38 s each on one H100.", "HSE06 single point with a search for lower states in our DFT code (270 atoms): 41 s on one H100.", "HISS single point with a search for lower states in our DFT code, 2 runs (270 atoms): 63 to 80 s each on one H100.", "TASK single point with a search for lower states in our DFT code (270 atoms): 20 s on one H100.", "TASK single point with a search for lower states in our DFT code (270 atoms): 129 s on 16 vCPUs (AMD EPYC).", "HSE06 relaxation in our DFT code (540 atoms): 555 s on 60 vCPUs (Intel Xeon)."]}